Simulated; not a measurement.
{"formula": "CdSiN2", "space_group": "Pna2_1", "property": "band gap under pressure", "method": {"name": "r²SCAN, from cells of slightly less and more volume with the shape and atoms relaxed, at 0 K", "program": "dft", "known_error": "In our tests of r²SCAN on nine mostly stiff crystals without moments, the gap's dE/d ln V was on average 1.0 eV from the measured one and its dE/dP 7 meV per GPa, though a soft crystal's error per GPa can be many times that."}, "notes": ["The remaining notes are on the crystal's structure and ground state.", "The gap in r²SCAN is typically 20 to 30% too narrow, by our tests."], "caution": "The crystal's structure or ground state is in some doubt; see the notes after the results.", "values": {"gap_slope_with_pressure_meV_per_GPa": 29.7, "gap_slope_with_log_volume_eV": -5.64, "least_direct_gap_slope_with_log_volume_eV": -6.06, "hydrostatic_bulk_modulus_GPa": 190}, "structure": {"cell": {"a": 5.379, "b": 6.714, "c": 5.25}, "sites": [["Cd", "4a", 0.0756, 0.1241, 0], ["Si", "4a", 0.0628, 0.6248, 0.0036], ["N", "4a", 0.0375, 0.5801, 0.3303], ["N", "4a", 0.1244, 0.1696, 0.4274]], "relaxed_in": "r²SCAN", "starting_structure": "a calculated one from the Alexandria database"}, "ground_state": {"method": "r²SCAN", "program": "dft", "energy_above_hull_meV_per_atom": 17, "band_gap_eV": 1.99, "magnetic_order": "none"}, "notes_on_the_results": {"notes": ["With 2% less and more volume (steps of 0.02 in ln V), and the shape and atoms relaxed, the pressure changes by +3.97 and −3.64 GPa, which is a bulk modulus of 190 GPa. Each 1% of volume changes a by 0.39%, b by 0.31% and c by 0.31%.", "The r²SCAN gap changes by +112 meV when squeezed and by −113 meV when stretched, so dE/d ln V is −5.64 eV and dE/dP is 29.7 meV per GPa.", "The least direct gap changes by +121 meV when squeezed and by −121 meV when stretched, so its dE/d ln V is −6.06 eV and its dE/dP is 31.8 meV per GPa.", "The remaining notes are on the crystal's structure and ground state.", "Learned potentials relaxed some other structures of this formula and put them higher, and DFT didn't calculate them, so one may still be lower."]}, "run_times": {"this_property": ["r²SCAN relaxation in a fixed cell, 6 runs (16 atoms, 200 k-points): from 14 s (2 steps) to 23 s (5 steps) on 16 vCPUs (AMD EPYC), summing to 1.9 min.", "r²SCAN single point with band energies, 3 runs (16 atoms, 54 k-points, bands at 43 k-points): 22 to 24 s each on 4 vCPUs (AMD EPYC), summing to 68 s.", "Together these used 34 vCPU-minutes."]}}